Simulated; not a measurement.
{"formula": "Ba4YMo3O12", "space_group": "Immm", "property": "altermagnetism and spin splitting", "method": {"name": "r²SCAN+U (U = 2.7 eV on Mo)", "program": "dft", "known_error": "Its classing of a given order agreed with a second analysis for all 137 antiferromagnets in our tests, so it is as sure as the calculated order and structure."}, "notes": ["The remaining notes are on the crystal's structure and ground state.", "The gap in r²SCAN+U may be too narrow, but a U on Mo or W can also open a gap in a crystal that is really a metal.", "r²SCAN+U can choose the wrong magnetic order, or give one to a crystal that really has none.", "With a U, an order of the d orbitals can distort a crystal far more than it really does."], "values": {"is_altermagnet": false, "largest_spin_moment_within_a_sphere_μB": 1.0}, "structure": {"cell": {"a": 8.256, "b": 8.275, "c": 8.354}, "sites": [["Ba", "8k", 0.25, 0.25, 0.25], ["Y", "2a", 0, 0, 0], ["Mo", "2b", 0, 0.5, 0.5], ["Mo", "2c", 0.5, 0.5, 0], ["Mo", "2d", 0.5, 0, 0.5], ["O", "4e", 0.2639, 0, 0], ["O", "4f", 0.2376, 0.5, 0], ["O", "4g", 0, 0.2627, 0], ["O", "4h", 0, 0.2484, 0.5], ["O", "4i", 0, 0, 0.2654], ["O", "4j", 0.5, 0, 0.2561]], "relaxed_in": "r²SCAN+U (U = 2.7 eV on Mo)", "starting_structure": "a calculated one from the Alexandria database"}, "ground_state": {"method": "r²SCAN+U", "program": "dft", "energy_above_hull_meV_per_atom": 17, "magnetic_order": "antiferromagnetic"}, "notes_on_the_results": {"notes": ["In the calculated order, spins are parallel out to 4.14 Å, and opposed in all of the Mo1–Mo3 pairs at 4.18 Å and in none at 5.84 Å. An element's sites are numbered as they come in the structure. The real crystal's pattern can be another.", "It isn't an altermagnet, since a translation takes one spin's atoms to the other's, which makes the two spins' bands the same at every k-point. None of the orders that were searched is one.", "The remaining notes are on the crystal's structure and ground state.", "The crystal's relaxation began in space group Im-3m with 20 atoms in the primitive cell, and didn't keep that symmetry."]}}